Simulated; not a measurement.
{"material": "Al0.67Sc0.33N with As on 2.08% of the anion sites, stress-free", "wanted": "its permittivity, stiffness and piezoelectric constants", "series": ["Wurtzites with 1 As on anion sites, in a cell of 48 formula units, stress-free: the host changes", "Al0.67Sc0.33N with n As on anion sites, in a cell of 48 formula units, stress-free: the number n changes"], "method": "Plane-wave PAW DFT in our DFT code, at 0 K, in a neutral periodic cell of 48 formula units, Al32Sc16N47As, with a smooth cutoff centred at 570 eV (510 in HSE06). Structures were searched with the learned potential PET-MAD, and relaxed on the forces of r²SCAN+rVV10. The cations are in one fixed quasi-random arrangement. Vacancies and guest anions are on the lowest sites that a search of the stress-free phase found. The cell's a and c are relaxed, and it keeps its hexagonal shape. Values in r²SCAN, PBEsol, LDA and HSE06 are each relaxed again in that functional, on its own lattice. Gaps are between the last filled and the first empty level on four k-points that include Γ, after a search for lower electronic states. Optical permittivities and Born charges are by perturbation theory, on k-points that our DFT code refines. The ions' harmonic response, the stiffness and the Berry phases are by finite differences on the k-point (¼, ¼, ¼), and in HSE06 on those four points.", "definitions": "Permittivities are relative and at fixed strain, stiffnesses are at fixed field, and piezoelectric constants are the proper ones. All are those of one domain, with no part from moving walls, hopping defects or a change of phase. Axis 3 is c, from a cation to the anion that it bonds along c, and the tensors are averaged about it. d33f = e33/C33 and e31f = e31 − e33·C13/C33 are a clamped film's, kt² = e33²/(e33² + ε₀·ε33·C33), and the sound speed is the longitudinal one at open circuit. The effective polar frequency is that at which one vibration with all the Born charges' strength would give the ions' part of the permittivity. The shifts are means along axis 3, for a field or a strain along it, and linearity is tested only there. Coordinations are Hoppe's effective ones.", "known_errors": ["Mean errors of r²SCAN+rVV10 against measurements at room temperature, with marks that were set beforehand: undoped wurtzites' stiffness, 5% on 15 values (mark 10%); undoped wurtzites' piezoelectric constants, 17% on 6 values (mark 20%); undoped wurtzites' static permittivity, 8% on 5 values (mark 15%); AlScN's stiffness, 5% on 14 values (mark 10%) and 8% on 6 changes with doping (mark 50%); AlScN's piezoelectric constants e, 10% on 11 values (mark 20%) and 22% on 2 changes with doping (mark 50%); AlScN's piezoelectric constants d, 13% on 7 values (mark 30%); d33 in wurtzite alloys other than AlScN, 57% on 4 values (mark 30%), which misses; their gain in d33, 37% on 6 changes with doping (mark 50%); AlN alloys' coupling, 36% on 7 values (mark 30%) and 65% on 2 changes with doping (mark 50%), which misses; AlN alloys' sound speed, 6% on 5 values (mark 7%) and 20% on 3 changes with doping (mark 50%); AlN alloys' static permittivity, 19% on 8 values (mark 20%); wurtzites' optical permittivity, 12% on 11 values (mark 10%) and 37% on 5 changes with doping (mark 50%), which misses.", "For AlN and its alloys alone, the sizes were off by these amounts: static permittivity −35 to +15% (9 values); constants e −13 to +24% (14 values); constants d −22 to +28% (9 values); coupling −4 to +94% (7 values); stiffness −16 to +14% (19 values); optical permittivity −6 to −3% (3 values).", "Most alloys' measured values are films' or resonators', and laboratories differ by up to about half, so that error may not all be the method's. Strained films, GaN's piezoelectric constants and hosts other than AlN, GaN and ZnO weren't checked against measurements.", "Against denser k-meshes, in three alloys, the semilocal permittivities, stiffnesses and e33 moved by 0.2% at most, and the shears' e by under 2%.", "In 8 polar cells VASP, along our DFT code's patterns of shifts, differed on average by 12.6% in the ions' part of ε33, 1.2% in e33 and 0.3% in C33.", "In 12 nitride alloys, the standard deviation between two or three quasi-random arrangements was 0 to 8% in e33, 1 to 12% in d33f and 0 to 5% in ε33."], "phases": {"wurtzite": {"static_permittivity_33": {"r²SCAN+rVV10": 13.43, "r²SCAN": 13.45, "PBEsol": 14.49, "LDA": 14.26, "HSE06": 13.25}, "static_permittivity_11": {"r²SCAN+rVV10": 9.73, "r²SCAN": 9.76, "PBEsol": 10.34, "LDA": 10.16, "HSE06": 9.53}, "optical_permittivity_33": {"r²SCAN+rVV10": 5.39, "r²SCAN": 5.37, "PBEsol": 5.94, "LDA": 5.89, "HSE06": 5.12}, "optical_permittivity_11": {"r²SCAN+rVV10": 5.1, "r²SCAN": 5.08, "PBEsol": 5.56, "LDA": 5.52, "HSE06": 4.86}, "e33_C_per_m2": {"r²SCAN+rVV10": 2.4, "r²SCAN": 2.31, "PBEsol": 2.55, "LDA": 2.68, "HSE06": 2.4}, "e31_C_per_m2": {"r²SCAN+rVV10": -0.69, "r²SCAN": -0.66, "PBEsol": -0.72, "LDA": -0.76, "HSE06": -0.68}, "e15_C_per_m2": {"r²SCAN+rVV10": -0.25, "r²SCAN": -0.23, "PBEsol": -0.25, "LDA": -0.27, "HSE06": -0.24}, "d33_pm_per_V": {"r²SCAN+rVV10": 19.2, "r²SCAN": 17.8, "PBEsol": 24.4, "LDA": 26.0, "HSE06": 19.2}, "d31_pm_per_V": {"r²SCAN+rVV10": -6.9, "r²SCAN": -6.4, "PBEsol": -8.7, "LDA": -9.2, "HSE06": -6.9}, "d15_pm_per_V": {"r²SCAN+rVV10": -2.5, "r²SCAN": -2.4, "PBEsol": -2.7, "LDA": -2.8, "HSE06": -2.4}, "d33f_pm_per_V": {"r²SCAN+rVV10": 11.07, "r²SCAN": 10.54, "PBEsol": 13.11, "LDA": 13.52, "HSE06": 11.15}, "e31f_C_per_m2": {"r²SCAN+rVV10": -2.1, "r²SCAN": -1.98, "PBEsol": -2.36, "LDA": -2.57, "HSE06": -2.09}, "thickness_coupling_kt2_percent": {"r²SCAN+rVV10": 18.3, "r²SCAN": 17.0, "PBEsol": 20.6, "LDA": 22.3, "HSE06": 18.6}, "C33_GPa": {"r²SCAN+rVV10": 217, "r²SCAN": 219, "PBEsol": 194, "LDA": 199, "HSE06": 216}, "C11_GPa": {"r²SCAN+rVV10": 305, "r²SCAN": 304, "PBEsol": 288, "LDA": 302, "HSE06": 307}, "C12_GPa": {"r²SCAN+rVV10": 150, "r²SCAN": 146, "PBEsol": 147, "LDA": 156, "HSE06": 148}, "C13_GPa": {"r²SCAN+rVV10": 127, "r²SCAN": 124, "PBEsol": 126, "LDA": 134, "HSE06": 127}, "C44_GPa": {"r²SCAN+rVV10": 99, "r²SCAN": 99, "PBEsol": 92, "LDA": 97, "HSE06": 101}, "sound_speed_along_c_km_per_s": {"r²SCAN+rVV10": 8.8, "r²SCAN": 8.8, "PBEsol": 8.45, "LDA": 8.53, "HSE06": 8.79}, "gap_eV": {"r²SCAN+rVV10": 2.93, "r²SCAN": 2.96, "PBEsol": 2.49, "LDA": 2.42, "HSE06": 3.67}, "lattice_constants_A": {"r²SCAN+rVV10": [3.282, 5.009], "r²SCAN": [3.284, 5.026], "PBEsol": [3.287, 4.992], "LDA": [3.263, 4.939], "HSE06": [3.283, 5.009]}, "what_explains_them_in_r²SCAN+rVV10": {"c_over_a": 1.526, "mean_u": 0.3964, "least_and_most_buckling_of_a_column_A": [0.11, 0.63], "volume_per_cation_site_A3": 23.36, "density_g_per_cm3": 3.43, "by_element": {"Al": {"coordination": 3.9, "bond_A": 1.908, "bader_charge_e": 2.49, "born_charge_11_33_e": [2.65, 2.74], "shift_against_N_pm_per_MV_per_cm": 0.27, "shift_against_N_pm_per_percent_of_strain": 1.02}, "Sc": {"coordination": 4.0, "bond_A": 2.086, "bader_charge_e": 1.88, "born_charge_11_33_e": [3.02, 3.36], "shift_against_N_pm_per_MV_per_cm": 0.47, "shift_against_N_pm_per_percent_of_strain": 2.19}, "N": {"coordination": 3.8, "bond_A": 1.948, "bader_charge_e": -2.29, "born_charge_11_33_e": [-2.79, -2.95]}, "As": {"coordination": 4.1, "bond_A": 2.383, "bader_charge_e": -2.14, "born_charge_11_33_e": [-1.68, -2.62], "shift_against_N_pm_per_MV_per_cm": 0.08, "shift_against_N_pm_per_percent_of_strain": 0.08}}, "largest_shear_stress_that_the_held_shape_leaves_GPa": 1.1, "vacancies'_and_guest_anions'_sites": [{"what": "As", "bonded_sites": ["Al", "Al", "Al", "Sc"]}], "effective_polar_frequency_11_33_per_cm": [601, 482], "ions'_part_of_the_permittivity_33": {"linear": 8.04, "between fields of ±1 MV/cm": 8.02}, "with_the_ions_clamped": {"e33_C_per_m2": -0.49, "C33_GPa": 362}, "ions'_part_of_e33_C_per_m2": {"linear": 2.89, "between strains of ±0.5%": 2.89}}}}, "changes": {"from": "AlN with Sc on 33.3% of the cation sites, stress-free", "the wurtzite phase's static permittivity along c": {"r²SCAN+rVV10": 0.5, "r²SCAN": 0.56, "PBEsol": 0.58, "LDA": 0.5, "HSE06": 0.47, "methods_agree_on_the_sign": "yes"}, "the wurtzite phase's e33, in C/m²": {"r²SCAN+rVV10": -0.12, "r²SCAN": -0.1, "PBEsol": -0.14, "LDA": -0.17, "HSE06": -0.13, "methods_agree_on_the_sign": "yes"}, "the wurtzite phase's d33 with its plane clamped, in pm/V": {"r²SCAN+rVV10": -0.99, "r²SCAN": -0.78, "PBEsol": -1.41, "LDA": -1.77, "HSE06": -1.02, "methods_agree_on_the_sign": "yes"}, "the wurtzite phase's thickness coupling kt², in %": {"r²SCAN+rVV10": -2.7, "r²SCAN": -2.3, "PBEsol": -3.4, "LDA": -4.1, "HSE06": -2.8, "methods_agree_on_the_sign": "yes"}, "the wurtzite phase's C33, in GPa": {"r²SCAN+rVV10": 8, "r²SCAN": 6, "PBEsol": 9, "LDA": 12, "HSE06": 8, "methods_agree_on_the_sign": "yes"}}, "r²SCAN+rVV10_structure_of_the_wurtzite_phase": {"cell_A": [[9.845, 0.0, 0.0], [0.0, 11.368, 0.0], [0.0, 0.0, 10.019]], "fractional_positions": {"Al": "0.9982 0.0095 0.0005; 0.1647 0.2466 0.0006; 0.9975 0.1614 0.2515; 0.9919 0.0079 0.5059; 0.1475 0.2579 0.5038; 0.9935 0.1704 0.7549; 0.1608 0.4155 0.7566; 0.9893 0.6678 0.2615; 0.1353 0.9126 0.2640; 0.9890 0.4960 0.5128; 0.9949 0.6691 0.7472; 0.1523 0.9179 0.7419; 0.3303 0.1936 0.2726; 0.5088 0.4128 0.2606; 0.5142 0.2516 0.5012; 0.3390 0.4968 0.0096; 0.5078 0.7450 0.9992; 0.5383 0.9047 0.2692; 0.5160 0.7451 0.5080; 0.5130 0.9077 0.7393; 0.8304 0.2449 0.0009; 0.6696 0.1610 0.2598; 0.6778 0.9991 0.5071; 0.8322 0.2479 0.5070; 0.6733 0.1643 0.7504; 0.8304 0.4117 0.7528; 0.6609 0.4949 0.9996; 0.8392 0.9205 0.2597; 0.6776 0.5007 0.5087; 0.8302 0.7511 0.5097; 0.6745 0.6656 0.7540; 0.8378 0.9226 0.7498", "Sc": "0.1567 0.4192 0.2392; 0.9931 0.4988 0.9835; 0.1602 0.7574 0.0055; 0.1585 0.7488 0.4906; 0.3332 0.9974 0.9441; 0.4955 0.2510 0.0026; 0.3378 0.9970 0.4821; 0.3276 0.1734 0.7202; 0.5051 0.4187 0.7425; 0.3428 0.6749 0.2414; 0.3316 0.4950 0.4884; 0.3328 0.6686 0.7508; 0.6665 0.9986 0.9992; 0.8304 0.4082 0.2492; 0.8331 0.7571 0.9923; 0.6790 0.6614 0.2482", "N": "0.9937 0.0019 0.1938; 0.1611 0.2409 0.1942; 0.9933 0.1678 0.4432; 0.1429 0.4159 0.4463; 0.9960 0.0090 0.6931; 0.1410 0.2603 0.6914; 0.9980 0.1723 0.9459; 0.1785 0.4113 0.9541; 0.9873 0.5161 0.1894; 0.1484 0.7521 0.2223; 0.9788 0.6554 0.4530; 0.1458 0.9264 0.4502; 0.9957 0.4998 0.7098; 0.1524 0.7552 0.6999; 0.9998 0.6697 0.9328; 0.1460 0.9254 0.9307; 0.5038 0.2508 0.2174; 0.3289 0.1904 0.4658; 0.5211 0.4136 0.4538; 0.3346 0.9846 0.7036; 0.5190 0.2439 0.6893; 0.3204 0.1769 0.9276; 0.4970 0.4252 0.9482; 0.3471 0.4914 0.2078; 0.5199 0.7595 0.1875; 0.3504 0.6754 0.4526; 0.5275 0.9056 0.4564; 0.3174 0.4937 0.6953; 0.5178 0.7462 0.6943; 0.3406 0.6618 0.9700; 0.5090 0.8963 0.9261; 0.6794 0.9998 0.2106; 0.8322 0.2323 0.1911; 0.6719 0.1622 0.4498; 0.8322 0.4109 0.4595; 0.6728 0.0006 0.6972; 0.8324 0.2484 0.6967; 0.6719 0.1702 0.9387; 0.8153 0.4049 0.9443; 0.6574 0.4890 0.1883; 0.8463 0.7632 0.2013; 0.6741 0.6629 0.4563; 0.8380 0.9163 0.4522; 0.6844 0.5075 0.6961; 0.8333 0.7558 0.7028; 0.6615 0.6555 0.9454; 0.8453 0.9304 0.9363", "As": "0.3411 0.9986 0.2010"}}, "run_times": ["one phase's search with PET-MAD, and its r²SCAN+rVV10 relaxations in our DFT code, 2 runs (96 atoms): 213 to 523 s each on 8 vCPUs (AMD EPYC).", "r²SCAN+rVV10 relaxations and responses to fields and strains, for 1 phase, in our DFT code (96 atoms): 1,423 s on 16 vCPUs (Intel Xeon).", "the phases relaxed again in r²SCAN, in our DFT code, with steps from PET-MAD (96 atoms): 68 s on 8 vCPUs (Intel Xeon).", "r²SCAN relaxations and responses to fields and strains, for 1 phase, in our DFT code (96 atoms): 985 s on 16 vCPUs (Intel Xeon).", "the phases relaxed again in PBEsol, in our DFT code, with steps from PET-MAD (96 atoms): 77 s on 8 vCPUs (Intel Xeon).", "PBEsol relaxations and responses to fields and strains, for 1 phase, in our DFT code (96 atoms): 664 s on 16 vCPUs (AMD EPYC 9755).", "the phases relaxed again in LDA, in our DFT code, with steps from PET-MAD (96 atoms): 72 s on 8 vCPUs (Intel Xeon).", "LDA relaxations and responses to fields and strains, for 1 phase, in our DFT code (96 atoms): 482 s on 16 vCPUs (Intel Xeon).", "HSE06 relaxations and responses to fields and strains, for 1 phase, in our DFT code (96 atoms): 15,742 s on 16 vCPUs (Intel Xeon)."]}